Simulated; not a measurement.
{"formula": "C12H14N4O6Zn", "space_group": "P-1", "property": "relaxed structure and formation energy", "method": {"name": "r²SCAN+rVV10", "program": "dft", "known_error": "On molecular and organic crystals with hydrogen in our tests, none with a Hubbard U, it put 14 formation energies 0.1 eV per atom below their measured enthalpies, and made volumes 5% too small, on average. Its competing phases and elements may have used any of our builds. Put on one zero, their energies agreed within 0.13 meV per atom in nine of ten, but about one magnetic run in fifty ended in another state."}, "notes": ["The hull is built from a list of measured and predicted phases of these elements, in the same method. Most of those were relaxed by a learned potential and then loosely by DFT, which in a few left the potential's cell as it was.", "The formation energy leaves out zero-point energy, which matters with so much hydrogen.", "The cohesive energy is relative to free atoms, and not to free molecules.", "An organic compound can lie far above the hull and still keep, since its bonds change only over high barriers.", "The groups are judged by their atoms' distances, and leave out bonds to metals.", "A label such as C1 counts that element's sites, in the structure's order.", "The formation energy is relative to hcp Zn, graphite, O₂ molecules, N₂ molecules and H₂ molecules.", "Our list of phases has no other structure of this formula, so none was compared.", "In a crystal of molecules, the gap in r²SCAN+rVV10 was typically 35 to 45% narrower than by G₀W₀ in our tests."], "structure": {"cell": {"a": 5.028, "b": 6.298, "c": 12.137, "alpha": 105.06, "beta": 90.53, "gamma": 112.57}, "sites": [["Zn", "1a", 0, 0, 0], ["C", "2i", 0.0098, 0.1126, 0.784], ["C", "2i", 0.0516, 0.1138, 0.6711], ["C", "2i", 0.1474, 0.7513, 0.1435], ["C", "2i", 0.2241, 0.8457, 0.7677], ["C", "2i", 0.262, 0.8458, 0.6537], ["C", "2i", 0.3952, 0.692, 0.5817], ["O", "2i", 0.1751, 0.7722, 0.0424], ["O", "2i", 0.2441, 0.6348, 0.1884], ["O", "2i", 0.3957, 0.2938, 0.0725], ["N", "2i", 0.0997, 0.9782, 0.8312], ["N", "2i", 0.1759, 0.9815, 0.6062], ["H", "2i", 0.024, 0.7799, 0.3681], ["H", "2i", 0.2262, 0.5286, 0.5256], ["H", "2i", 0.2992, 0.7408, 0.808], ["H", "2i", 0.3707, 0.4448, 0.1071], ["H", "2i", 0.4646, 0.2136, 0.4734], ["H", "2i", 0.4382, 0.686, 0.9716], ["H", "2i", 0.5175, 0.6365, 0.635]], "relaxed_in": "r²SCAN+rVV10", "before_relaxation": {"source": "a measured one from the Crystallography Open Database", "space_group": "P-1", "cell": {"a": 5.251, "b": 6.469, "c": 12.343, "alpha": 104.42, "beta": 91.4, "gamma": 108.61}, "sites": [["Zn", "1a", 0, 0, 0], ["C", "2i", 0.0045, 0.1092, 0.7852], ["C", "2i", 0.0478, 0.1144, 0.675], ["C", "2i", 0.1527, 0.7553, 0.1413], ["C", "2i", 0.219, 0.8453, 0.766], ["C", "2i", 0.2574, 0.8499, 0.6545], ["C", "2i", 0.3915, 0.6986, 0.5811], ["O", "2i", 0.1822, 0.7811, 0.043], ["O", "2i", 0.2439, 0.6369, 0.1843], ["O", "2i", 0.3745, 0.2802, 0.0649], ["N", "2i", 0.0936, 0.9745, 0.8309], ["N", "2i", 0.1739, 0.986, 0.6089], ["H", "2i", 0.013, 0.789, 0.3549], ["H", "2i", 0.2558, 0.573, 0.5297], ["H", "2i", 0.282, 0.7501, 0.7961], ["H", "2i", 0.36, 0.4, 0.092], ["H", "2i", 0.4847, 0.2161, 0.4607], ["H", "2i", 0.486, 0.707, 0.965], ["H", "2i", 0.4881, 0.6432, 0.6277]]}}, "values": {"formation_energy_eV_per_atom": -0.435, "energy_above_hull_meV_per_atom": 177, "cohesive_energy_eV_per_atom": 4.85, "band_gap_eV": 2.67, "gap_is_direct": false, "least_direct_gap_eV": 2.75, "density_g_per_cm3": 1.83, "volume_Å3_per_atom": 9.19, "magnetic_order": "none", "covalent_groups_of_non_metals_per_formula_unit": {"C6H5N2O2": 2, "H2O": 2}, "dimensions_of_bonding": 0, "is_polar": false, "nearest_neighbours_Å": {"O–H": 0.98, "C–H": 1.08, "C–O": 1.24, "C–N": 1.33, "Zn–N": 2.1}, "neighbours": {"Zn": "2 N at 2.10 Å and 4 O at 2.11 Å [ZnN₂O₄ octahedron, angles 79 to 101°]", "C1 and C5": "1 N at 1.34 Å and 2 C at 1.39 to 1.51 Å", "C2 and C4": "1 H at 1.08 Å, 1 N at 1.33 Å and 1 C at 1.39 to 1.40 Å (N–C–C 121 to 122°)", "C3": "2 O at 1.24 and 1.27 Å (126° apart) and 1 C at 1.51 Å", "C6": "3 H at 1.09 Å and 1 C at 1.49 Å", "O1": "1 C at 1.27 Å and 1 Zn at 2.11 Å (C–O–Zn 115°)", "O2": "1 C at 1.24 Å", "O3": "2 H at 0.98 and 0.99 Å (114° apart) and 1 Zn at 2.11 Å", "N1": "2 C at 1.33 and 1.34 Å (119° apart) and 1 Zn at 2.10 Å", "N2": "2 C at 1.33 and 1.34 Å (118° apart)", "H1, H2, H3, H5 and H7": "1 C at 1.08 to 1.09 Å", "H4": "1 O at 0.99 Å, facing 1 O at 1.67 Å (O–H···O 160°)", "H6": "1 O at 0.98 Å, facing 1 O at 1.76 Å (O–H···O 155°)"}, "lowest_mixture_of_other_formulas": [{"formula": "NH4CH2O2N", "space_group": "Ibam", "share_of_atoms": 0.446, "formation_energy_eV_per_atom": -0.731, "structure_is_from": "the Materials Project"}, {"formula": "C", "share_of_atoms": 0.27}, {"formula": "(NH4)2CO3·H2O", "space_group": "Pnma", "share_of_atoms": 0.23, "formation_energy_eV_per_atom": -0.855, "structure_is_from": "OQMD"}, {"formula": "ZnO", "space_group": "P6_3mc", "share_of_atoms": 0.054, "formation_energy_eV_per_atom": -1.665, "structure_is_from": "the Materials Project"}], "energy_above_that_mixture_meV_per_atom": 177}, "measured": ["Measured at an unlisted temperature: a = 5.251 Å, b = 6.469 Å, c = 12.343 Å, α = 104.42°, β = 91.40° and γ = 108.61° (Acta Crystallographica E, 2007; COD 2212717). The relaxed volume is 11.0% smaller. In the measured cell, the relaxed fractional coordinates put every atom but H within 0.14 Å of its measured place, and every H within 0.29 Å. A measured place of H is often rough, above all where it was found with X-rays, which hardly see H and put it too near the atom that it is bonded to.", "Measured: volume 10.34 Å³/atom (273 K, diffraction).", "Measured: volume 9.92 Å³/atom (293 K, diffraction)."], "notes_on_the_results": {"notes": ["DFT reaches this structure both by itself and after a learned potential has taken the relaxation's first steps. No distortion of lower symmetry was looked for, except any that an order of spins or orbitals brings, so the crystal may be unstable against one.", "Its volume ends 11% smaller than in the measured structure from which it began. The calculation leaves out thermal and zero-point expansion.", "The strongest bonds, judged by their lengths, form separate ZnC₁₂O₆N₄H₁₄ groups, and the shortest contact between those is O–H at 1.67 Å. Between atoms other than H it is O–O at 2.62 Å.", "No moments survive from a start with parallel spins.", "The band gap is indirect, from the zone-boundary point k = (0.5, 0, 0) to the zone-boundary point k = (0.5, −0.5, 0). The least direct gap lies at the zone-boundary point k = (0.5, −0.5, 0). Here k is in the reciprocal axes of the conventional cell."]}, "run_times": {"relaxation_and_ground_state": ["The learned potential PET-MAD, first guess at the structure, which DFT may not use (37 atoms): 19 s on 4 vCPUs (Intel Xeon).", "r²SCAN+rVV10 single point, 2 runs (37 atoms, 30 k-points, spin-polarised): 10 s each on 16 vCPUs (AMD EPYC).", "r²SCAN+rVV10 relaxation, 5 runs (37 atoms): from 7 s (30 k-points, 2 steps) to 28 s (30 k-points, 14 steps) on 16 vCPUs (AMD EPYC), summing to 86 s.", "r²SCAN+rVV10 single point with band energies, 3 runs (37 atoms, 30 k-points): from 9 s (bands at 30 k-points) to 12 s (bands at 45 k-points) on 16 vCPUs (AMD EPYC), summing to 31 s.", "Together these used 38 vCPU-minutes."]}}